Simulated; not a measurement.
{"film": "amorphous In–Ga oxide (In:Ga = 1:1)", "defect": "a proton", "series": "Protons in whole cells of amorphous In–Ga–Zn oxides, from film to film", "method": "Plane-wave PAW DFT in our DFT code, at the one k-point (¼, ¼, ¼) and at the film's own fixed lattice. r²SCAN found the structures, with the middle of a smooth cutoff at 330 eV in the searches and then at 540 eV. HSE06, DD-PBE0 and HISS are single points at those structures, at 510 eV. DD-PBE0 has 1/ε∞ = 0.275 of exact exchange, by the film's calculated ε∞, and HISS is a double range-separated hybrid. An even number of electrons was relaxed without spin, and then tested for a lower magnetic state in r²SCAN, but not in the hybrids. \"HSE06, relaxed\" has each structure converged again in HSE06. The search alone was at the k-point (½, ½, ½). A site is named by the metals about its O in the perfect film. The proton was relaxed from three starts on every O, and from more on the lower ones, with no anneal of the film. The hydride was relaxed in holes throughout the cell, and again about the lowest. A minimum or a hop wasn't kept if its atoms that move over 0.5 Å are 20 or more, and form a chain across the cell, and so join their own images. A glass can relax for good when it's disturbed. So at low or limiting minima the defect was undone and the film relaxed, and any gain of over 0.05 eV was added back there, and at each minimum that is nearer to that film than to the first. That test can miss a gain, so a low site may still owe some of its depth to one. It can also find a gain that a form hadn't taken, which puts that form too high. H⁻ was also searched at a few single sites of the same cell, at (¼, ¼, ¼) and with its hops. The lowest of those forms count too where, after tests for a chain and for a gain, they lie clearly under the others in r²SCAN or in a hybrid's single point. At −1, H was also searched throughout the cell as a hydroxyl beside two electrons that metals trap, mostly by drawing two metals together as the O between them made way. That search was at (¼, ¼, ¼), and passed over any form whose undoing left the glass itself lower. Each such form has its own correction for images. It had no hops, so how fast it arises is unknown. Hops between those minima were then tried in rounds, the likeliest to carry the flow first, by nudged elastic bands or from guessed saddles, and each saddle was converged and relaxed down both sides. It gets the lesser of their gains, and lies no lower than either. A converged elastic band also joins its own ends, at its top, and a low one that failed to was run longer, with twice the images. A band can step over a narrow saddle or a gain, or pass through a minimum or a hop that spans the cell, and so may join its ends too low. The search paired only minima whose O lie within 3.5 Å in the perfect film, and tried at most two hops between two O. But the film can shift two O together, so a last stage also allowed pairs whose O lie further apart, and any hop that was guessed to be low. It tried those that were likely to lower the way across, in up to six rounds. The long-range barrier is the top of the lowest way that was found from a site to its own periodic image, over the cell's lowest site, without the zero-point energy. The diffusivity D is that of one defect in equilibrium on the whole periodic network, as the mean of three axes. The search aims at the lowest way in any direction, so D is often that of one channel, which repeats from cell to cell. Rates are from harmonic transition-state theory with quantum modes and no thermal expansion, times Skodje and Truhlar's tunnelling factor for a parabolic barrier. A prefactor is one saddle's rate divided by exp(−barrier/kT), so it includes the zero-point energy, which the barrier leaves out. Every method's rate has r²SCAN's prefactor, in which any other mode within 15 cm⁻¹ of zero counts as 15. The modes are the whole cell's, at the search's settings. A site's share of the time includes its vibrations' free energy, and a rate from the lowest site counts only for that site's share. Only the sites and saddles that matter most were converged at 540 eV, and have their own hybrids and modes. The rest keep the search's energies, moved as those moved on average, though a hybrid can reorder them by a few tenths of an eV. A linear fit of ours, of the hybrids' energies to interatomic distances, then picked any further minima of charge +1 that a hybrid might put under the lowest, and up to three of those were converged too. One was passed over if it lay in another relaxed film, or if its own or a neighbour's undoing showed a gain in r²SCAN, or by that fit one of over half its depth in a hybrid. No value is the fit's. It also picked saddles to converge, where their assumed heights made a hybrid's way across seem too low or too high. A step's free energy is never taken as lower than that of either end. Where unconverged minima more than halved D in that way, the weightiest were converged too. A missed hop would make D too low, and a missed deeper site too high. A real film also has rarer and deeper sites than one cell, and other defects that trap, so fewer defects should move more slowly there. A formation energy has the Fermi level at the same method's conduction edge, with the atoms at rest, counts O from ½O₂ and H from ½H₂, and has Kumagai and Oba's correction for a charge's images, as the mean over the cell's converged structures at that charge. The level is the Fermi level at which the lowest forms that were found at the two charges tie, wherever they lie in the cell. It's counted from that edge, so one in the gap is negative. D at the edge is for the Fermi level at the conduction edge, if the proton freely becomes the cell's lowest hydride or, where that was searched, its lowest hydroxyl beside two trapped electrons, which are assumed not to move. It counts H's own three modes in each. A hydride can in fact hop, which may raise it by several decades where the (+1/−1) level is in the gap, while a lower form at −1 would lower it. In, Ga and Zn count as bonded to O within 2.65, 2.35 and 2.5 Å, and to H within 2.45, 2.2 and 2.25. A bond to O is broken or made if it passes that by 0.15 Å on both sides. Each quantity is over those cells that have it.", "film's_making": "The film is modelled by 8 cubic, periodic and stoichiometric cells of 180 atoms, with no surface and no hydrogen of their own. A learned potential cooled each from a melt, at 10 K/ps from 1,900 to 700 K, at no pressure. r²SCAN relaxed the cells to zero pressure, though a cube keeps a shear stress of about 1 GPa, and aged them: it put a vacancy (neutral, and +2) or a proton at each O, or a hydride beside each metal atom, relaxed, undid that and relaxed again, and kept any form that was over 0.04 eV lower with no O–O or metal–metal bond. A wider search can still find lower ones. A sputtered or ALD film isn't made so, and its structure may differ.", "known_errors": {"sites": "In six cells of different compositions, r²SCAN's search for the proton went on with more starts at every O and about 70% more hops, which lowered the lowest site in one, by 0.06 eV. An anneal by a learned potential, of 32 ps at up to 900 K, then led to a deeper site in two, by 0.12 and 0.18 eV (9 and 15% of the long-range barrier), or in all six, by up to 0.5, if changes that span the cell count. None of those cells was of lowered density. Some of a site's depth in a hybrid may be a gain of the film's that r²SCAN lacks. The remaining tests were of defects at single sites in such films. Forms in five compositions were relaxed again in cells eight times as large, in r²SCAN at the lower cutoff and with no new search. Some bare vacancies then gave their electrons to the band, and fell by 0.4 to 1.5 eV (30% of r²SCAN's gap or more), so the small cell can hold forms that a film wouldn't. They were all three neutral ones whose filled level lay within 0.3 eV of the conduction edge, three of 13 from there to 0.7, and seven of nine at +1 within 0.6, but none of 13 deeper forms. With electrons kept at the defect, 39 levels moved by 0.05 eV (root mean square; 4% of that gap), and 81 formation energies by 0.06, but 20 others, in which more than five atoms move over 0.5 Å, by 0.18 (15%). At the same structures, 16 r²SCAN levels differed in VASP by 0.04 eV, and 40 formation energies by 0.07 (root mean squares; 3 and 5% of the gap). From each method's conduction edge, 29 levels lay on average 0.57 eV higher in r²SCAN than in the RPA with G₀W₀'s edge, and 0.40 higher in HSE06 (19 and 14% of G₀W₀'s gap). DD-PBE0's and HISS's differed from the RPA's by 2 and 5% of it (root mean squares), though their gaps are 17% wider. Those tests were made before the hydroxyl was searched at −1. With about twice the starts its energy stayed within 0.05 eV at 17 of 24 sites, fell at six, by up to 0.3 eV (about 25% of r²SCAN's gap), and rose at one, by 0.4. A site then also starts from the whole cell's other minima, which lowered about one in eight, by a median of 0.3 eV and up to 1.2. Others may be missed by as much. In cells eight times as large, 20 forms with two electrons trapped beside one H were relaxed again too. Five of the nine whose filled level lay over r²SCAN's conduction edge or within 0.3 eV of it gave them to the band, but none of 11 deeper ones. With their electrons kept, their levels moved by 0.05 eV (root mean square; 3% of r²SCAN's gap). With the hydroxyl, 13 r²SCAN levels differed in VASP by 0.02 eV (2% of the gap), and 11 lay on average 0.57 eV over the RPA's, HSE06's 0.36 over, DD-PBE0's 0.04 under and HISS's 0.06 over (19, 12, 1 and 2% of G₀W₀'s gap). The correction for images puts its whole charge at the H, which by a model of two point charges lowers its level by about 0.02 eV.", "diffusion": "In six cells of different compositions, r²SCAN's search went on with more starts at every O and about 70% more hops, but within its limits on which minima it pairs. That moved the barrier by at most 0.04 eV (3%), and D at 300 °C by at most 0.4 of a decade. An anneal by a learned potential, of 32 ps at up to 900 K, then led to a deeper site in two, by 0.12 and 0.18 eV (9 and 15% of the barrier, and about a decade in D), or in all six, by up to 0.5, if changes that span the cell count. In 14 cells the lowest site and the two weightiest saddles were converged again in a cell eight times as large, in r²SCAN at the lower cutoff and with no new search. The heights of 27 saddles moved by 0.12 eV (root mean square; 9% of the mean barrier), and by up to 0.3, while 1 didn't converge. None of those cells was of lowered density. Some of a site's depth in a hybrid may be a gain of the film's that r²SCAN lacks. The remaining tests were of single hops in such films. At the full cutoff and with opposite finite differences, 12 hops' r²SCAN prefactors moved by 0.08 of a decade (root mean square; 20%), but the harmonic approximation itself wasn't tested. At the same structures, 31 r²SCAN barriers differed in VASP by 0.05 eV (root mean square; 6%). Against the RPA at the same structures, 36 barriers of defects with H were on average 12% lower in r²SCAN, and 7 to 8% in HSE06 and DD-PBE0, while HISS's scattered by 12%. For 24 of bare vacancies, the root mean square difference was 5% in HSE06 and DD-PBE0, 10% in r²SCAN and 14% in HISS."}, "lab_check": {"sites": "We found no measured thermodynamic level or formation energy of this defect in an amorphous film, so those and their trends with composition are unchecked. r²SCAN and HSE06 make H a shallow donor in crystalline ZnO, In₂O₃ and β-Ga₂O₃, as H or muonium is observed to be, while DD-PBE0 and HISS put its (+1/−1) level 0.3 eV under β-Ga₂O₃'s conduction edge. In dense amorphous InGaZnO₄ each method makes the lowest H⁺ stabler than the lowest H⁻ up to the conduction edge, in all eight cells, and in HSE06 no neutral atom was stable at any of 58 sites, as measured carriers and muons imply. A hydroxyl beside two trapped electrons, which was searched after that check, is stabler than the cell's lowest H⁺ at the edge in one of them in DD-PBE0 and HISS, and in none in r²SCAN or HSE06. With no bar set, H⁻'s filled level there (at the 50 or so sites where it stood out from the valence band) was on average 27% shallower in HSE06 than a measured state that grows with H but may be OH's, and 3 to 6% deeper in HISS and DD-PBE0. Five of hydrogen's harmonic wavenumbers in crystalline ZnO and In₂O₃ were 5.3% from measured ones in r²SCAN (root mean square, with the stretches' anharmonicity taken out), which just misses our bar of 5%. HSE06's gap of amorphous InGaZnO₄ is 21% under measured ones, and DD-PBE0's and HISS's are 8 to 9% over.", "diffusion": "For H⁺ in crystalline In₂O₃, HSE06's diffusivity at 450 °C was 6 times the measured one, within our bar of 30 times, but its activation energy was 44% (0.21 eV) too high, which misses our bar of 25%. In amorphous InGaZnO₄, HSE06's diffusivity (a geometric mean of eight cells) was off from four measured ones by a factor of 12 (from the logarithms' root mean square), within the bar of 30, being about 12 times too low at 100 °C and 19 times too high at 400. Its activation energy was 54% (0.44 eV) over the slope through those four, which misses the bar of 25%, and the other methods' were 46 to 68% over. The search was widened after the first comparison, in which HSE06 had a factor of 14 and 61%. The four are from one study, by way of a later paper's figure, of films rich in H whose ratio we took to be 1:1:1, and don't lie on one line: deuterium's slope up to 200 °C is 0.89 eV, and H's from 300 °C is 1.29. In crystalline ZnO, where we set no bar as measured slopes disagree, HSE06's diffusivity at 300 °C was about 85 times two measured ones, which traps may lower. Models of films' anneals and transistors' drift that were built on like calculations have missed their tests against measurements."}, "density_g/cm³": 6.02, "cells": 8, "the level (+1/−1) between a cell's lowest forms, with H⁻ alone at −1, from the conduction edge, in eV": {"cells": 8, "mean": {"r²SCAN": 1.14, "HSE06": 1.01, "DD-PBE0": 0.62, "HISS": 0.68, "HSE06, relaxed": 0.97}, "standard_deviation": {"r²SCAN": 0.06, "HSE06": 0.07, "DD-PBE0": 0.07, "HISS": 0.08, "HSE06, relaxed": 0.07}, "least": {"r²SCAN": 1.0, "HSE06": 0.87, "DD-PBE0": 0.48, "HISS": 0.57, "HSE06, relaxed": 0.84}, "most": {"r²SCAN": 1.22, "HSE06": 1.08, "DD-PBE0": 0.69, "HISS": 0.78, "HSE06, relaxed": 1.06}}, "the level (+1/−1) between a cell's lowest forms, with the lower of H⁻ and a hydroxyl beside two trapped electrons, from the conduction edge, in eV": {"cells": 8, "mean": {"r²SCAN": 0.85, "HSE06": 0.7, "DD-PBE0": 0.32, "HISS": 0.47, "HSE06, relaxed": 0.66}, "standard_deviation": {"r²SCAN": 0.19, "HSE06": 0.21, "DD-PBE0": 0.21, "HISS": 0.21, "HSE06, relaxed": 0.2}, "least": {"r²SCAN": 0.44, "HSE06": 0.28, "DD-PBE0": -0.1, "HISS": 0.01, "HSE06, relaxed": 0.25}, "most": {"r²SCAN": 1.11, "HSE06": 0.99, "DD-PBE0": 0.61, "HISS": 0.69, "HSE06, relaxed": 0.94}, "note": "In 2 of those cells it rests on a trap that is shallow in r²SCAN, and half or more of such forms ionised in a larger cell."}, "a cell's lowest formation energy at charge +1, with the Fermi level at the conduction edge, in eV": {"cells": 8, "mean": {"r²SCAN": -1.29, "HSE06": -1.15, "DD-PBE0": -0.78, "HISS": -0.9, "HSE06, relaxed": -1.11}, "standard_deviation": {"r²SCAN": 0.11, "HSE06": 0.1, "DD-PBE0": 0.1, "HISS": 0.15, "HSE06, relaxed": 0.11}, "least": {"r²SCAN": -1.52, "HSE06": -1.36, "DD-PBE0": -0.98, "HISS": -1.14, "HSE06, relaxed": -1.35}, "most": {"r²SCAN": -1.16, "HSE06": -1.03, "DD-PBE0": -0.65, "HISS": -0.75, "HSE06, relaxed": -0.99}}, "a cell's lowest formation energy at charge −1 as H⁻, with the Fermi level at the conduction edge, in eV": {"cells": 8, "mean": {"r²SCAN": 0.98, "HSE06": 0.87, "DD-PBE0": 0.46, "HISS": 0.46, "HSE06, relaxed": 0.83}, "standard_deviation": {"r²SCAN": 0.15, "HSE06": 0.15, "DD-PBE0": 0.14, "HISS": 0.13, "HSE06, relaxed": 0.14}, "least": {"r²SCAN": 0.65, "HSE06": 0.57, "DD-PBE0": 0.18, "HISS": 0.29, "HSE06, relaxed": 0.53}, "most": {"r²SCAN": 1.15, "HSE06": 1.05, "DD-PBE0": 0.63, "HISS": 0.63, "HSE06, relaxed": 0.99}}, "the long-range barrier at charge +1, in eV": {"cells": 8, "mean": {"r²SCAN": 1.39, "HSE06": 1.46, "DD-PBE0": 1.48, "HISS": 1.62, "HSE06, relaxed": 1.45}, "standard_deviation": {"r²SCAN": 0.13, "HSE06": 0.12, "DD-PBE0": 0.12, "HISS": 0.15, "HSE06, relaxed": 0.12}, "least": {"r²SCAN": 1.22, "HSE06": 1.31, "DD-PBE0": 1.35, "HISS": 1.46, "HSE06, relaxed": 1.31}, "most": {"r²SCAN": 1.57, "HSE06": 1.66, "DD-PBE0": 1.69, "HISS": 1.84, "HSE06, relaxed": 1.67}}, "D's activation energy from 100 to 400 °C, in eV": {"cells": 8, "mean": {"r²SCAN": 1.27, "HSE06": 1.37, "DD-PBE0": 1.4, "HISS": 1.55, "HSE06, relaxed": 1.37}, "standard_deviation": {"r²SCAN": 0.16, "HSE06": 0.13, "DD-PBE0": 0.13, "HISS": 0.19, "HSE06, relaxed": 0.13}, "least": {"r²SCAN": 1.06, "HSE06": 1.22, "DD-PBE0": 1.25, "HISS": 1.34, "HSE06, relaxed": 1.21}, "most": {"r²SCAN": 1.55, "HSE06": 1.61, "DD-PBE0": 1.64, "HISS": 1.8, "HSE06, relaxed": 1.6}}, "the formation energy at charge +1 at the top of the lowest way of hops across a cell, with the Fermi level at the conduction edge, in eV": {"cells": 8, "mean": {"r²SCAN": 0.1, "HSE06": 0.31, "DD-PBE0": 0.7, "HISS": 0.73, "HSE06, relaxed": 0.34}, "standard_deviation": {"r²SCAN": 0.12, "HSE06": 0.13, "DD-PBE0": 0.13, "HISS": 0.11, "HSE06, relaxed": 0.13}, "least": {"r²SCAN": -0.04, "HSE06": 0.13, "DD-PBE0": 0.53, "HISS": 0.55, "HSE06, relaxed": 0.16}, "most": {"r²SCAN": 0.26, "HSE06": 0.47, "DD-PBE0": 0.88, "HISS": 0.9, "HSE06, relaxed": 0.5}}, "log10 of D, in cm²/s, at 100 °C": {"cells": 8, "mean": {"r²SCAN": -18.7, "HSE06": -19.6, "DD-PBE0": -20.0, "HISS": -21.7, "HSE06, relaxed": -19.5}, "standard_deviation": {"r²SCAN": 1.8, "HSE06": 1.7, "DD-PBE0": 1.7, "HISS": 2.3, "HSE06, relaxed": 1.6}}, "log10 of D, in cm²/s, at 200 °C": {"cells": 8, "mean": {"r²SCAN": -15.0, "HSE06": -15.7, "DD-PBE0": -15.9, "HISS": -17.3, "HSE06, relaxed": -15.6}, "standard_deviation": {"r²SCAN": 1.3, "HSE06": 1.3, "DD-PBE0": 1.4, "HISS": 1.8, "HSE06, relaxed": 1.3}}, "log10 of D, in cm²/s, at 300 °C": {"cells": 8, "mean": {"r²SCAN": -12.7, "HSE06": -13.1, "DD-PBE0": -13.3, "HISS": -14.4, "HSE06, relaxed": -13.1}, "standard_deviation": {"r²SCAN": 1.0, "HSE06": 1.1, "DD-PBE0": 1.1, "HISS": 1.5, "HSE06, relaxed": 1.0}}, "log10 of D, in cm²/s, at 400 °C": {"cells": 8, "mean": {"r²SCAN": -11.0, "HSE06": -11.4, "DD-PBE0": -11.5, "HISS": -12.4, "HSE06, relaxed": -11.3}, "standard_deviation": {"r²SCAN": 0.8, "HSE06": 0.9, "DD-PBE0": 0.9, "HISS": 1.2, "HSE06, relaxed": 0.9}}, "log10 of D at the edge, in cm²/s, at 100 °C": {"cells": 8, "mean": {"r²SCAN": -18.7, "HSE06": -19.6, "DD-PBE0": -20.3, "HISS": -21.8, "HSE06, relaxed": -19.5}, "standard_deviation": {"r²SCAN": 1.8, "HSE06": 1.7, "DD-PBE0": 1.6, "HISS": 2.3, "HSE06, relaxed": 1.6}}, "log10 of D at the edge, in cm²/s, at 200 °C": {"cells": 8, "mean": {"r²SCAN": -15.0, "HSE06": -15.7, "DD-PBE0": -16.2, "HISS": -17.3, "HSE06, relaxed": -15.6}, "standard_deviation": {"r²SCAN": 1.3, "HSE06": 1.3, "DD-PBE0": 1.3, "HISS": 1.8, "HSE06, relaxed": 1.3}}, "log10 of D at the edge, in cm²/s, at 300 °C": {"cells": 8, "mean": {"r²SCAN": -12.7, "HSE06": -13.1, "DD-PBE0": -13.6, "HISS": -14.5, "HSE06, relaxed": -13.1}, "standard_deviation": {"r²SCAN": 1.0, "HSE06": 1.1, "DD-PBE0": 1.1, "HISS": 1.4, "HSE06, relaxed": 1.0}}, "log10 of D at the edge, in cm²/s, at 400 °C": {"cells": 8, "mean": {"r²SCAN": -11.0, "HSE06": -11.4, "DD-PBE0": -11.7, "HISS": -12.4, "HSE06, relaxed": -11.3}, "standard_deviation": {"r²SCAN": 0.8, "HSE06": 0.9, "DD-PBE0": 0.9, "HISS": 1.2, "HSE06, relaxed": 0.9}}, "r²SCAN's_energy_at_charge_+1,_over_its_cell's_mean,_by_the_metals_about_the_O_eV": {"In3": "-0.30, with a standard deviation of 0.24 over 52 sites", "In2Ga": "-0.18, with a standard deviation of 0.33 over 229 sites", "Ga3": "0.01, with a standard deviation of 0.37 over 54 sites", "InGa2": "0.02, with a standard deviation of 0.36 over 238 sites", "In4": "0.15, with a standard deviation of 0.45 over 36 sites", "In2Ga2": "0.18, with a standard deviation of 0.44 over 94 sites", "In3Ga": "0.20, with a standard deviation of 0.39 over 118 sites", "InGa3": "0.21, with a standard deviation of 0.36 over 23 sites"}}